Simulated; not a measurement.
{"formula": "Ba4CeMn3O12", "space_group": "R-3m", "property": "orbital make-up of the electronic states", "method": {"name": "r²SCAN+U (U = 1 eV on Ce and 1.7 eV on Mn), with Löwdin's projections of the states", "program": "dft", "known_error": "We haven't tested it with a U on an f shell, and without a U another choice of orbitals often changes a share by 10 to 60% of itself, and typically moves a centre by 0.1 eV, or by 0.3 for an early metal's d and 0.7 for a metal's p."}, "notes": ["The DFT code projects the states on free atoms' orbitals, made orthogonal by Löwdin's method, and our own script averages over energy, so counts and shares are approximate.", "A shell's centre is the mean energy of the middle 80% of its filled states, over all its element's atoms, and its marks are the means around their 10% and 90% points. Its count includes its share of the bonds, so a formally empty shell has one too.", "What a shell has below the lowest energy that is counted, as in the 2s bands of N, O and F, is left out, so its count can be short.", "Energies are from the valence-band top, and states are counted down to −12 eV, or −17 for Ba 5p. A shell may have gaps between its marks, so its centre is a mean and needn't be a level. Weight in a distant band can pull a mark far out, and the centre too.", "The U lowers the filled states of the shell that it acts on and raises the empty ones, so these figures depend on its size.", "The shares of the highest filled and the lowest empty state are means over any states that are degenerate with them. Those within 0.3 eV can differ, since a flatter band nearby can outweigh that state.", "The rest of the states lies in shells that aren't named, such as most elements' outer s, or in no orbital, as between the atoms. Most metals' empty p shells aren't projected on, so their neighbours' counts and shares take in part of that weight.", "The empty d shell of Ba is projected on for the shares, and not for the counts.", "The d shells of Ba and Ce are wide enough to take in part of the neighbours' states, so their weight in the filled states can be too high.", "These states are calculated without spin–orbit coupling, which would split Ba 5p and Ce 4f.", "The remaining notes are on the crystal's structure and ground state.", "In our tests on oxides, the gap in r²SCAN with a U missed measured ones by 0.5 eV on average, and was about as often too wide as too narrow.", "r²SCAN+U can choose the wrong magnetic order, or give one to a crystal that really has none."], "structure": {"cell": {"a": 5.815, "c": 28.768}, "sites": [["Ba", "6c", 0, 0, 0.1311], ["Ba", "6c", 0, 0, 0.2816], ["Ce", "3a", 0, 0, 0], ["Mn", "3b", 0, 0, 0.5], ["Mn", "6c", 0, 0, 0.4133], ["O", "18h", 0.1463, 0.8537, 0.4581], ["O", "18h", 0.1558, 0.8442, 0.6218]], "relaxed_in": "r²SCAN+U (U = 1 eV on Ce and 1.7 eV on Mn)", "starting_structure": "a measured one from the Crystallography Open Database"}, "values": {"filled_shells": {"Ba 5p": {"electrons_per_atom": 5.9, "centre_eV": -10.71, "lower_mark_eV": -11.0, "upper_mark_eV": -9.9}, "Ce 5d": {"electrons_per_atom": 1.7, "centre_eV": -2.79, "lower_mark_eV": -6.1, "upper_mark_eV": -1.1}, "Ce 4f": {"electrons_per_atom": 0.9, "centre_eV": -1.45, "lower_mark_eV": -2.9, "upper_mark_eV": -0.5}, "Mn 3d": {"electrons_per_atom": 4.8, "centre_eV": -3.49, "lower_mark_eV": -5.0, "upper_mark_eV": -0.8}, "O 2p": {"electrons_per_atom": 5.0, "centre_eV": -1.96, "lower_mark_eV": -4.2, "upper_mark_eV": -0.4}}, "shares_within_0.3_eV_of_the_valence_band_top_percent": {"O 2p": 91, "Mn 3d": 5, "Ba 5d": 2, "the rest": 2}, "shares_within_0.3_eV_of_the_conduction_band_bottom_percent": {"Ce 4f": 79, "Mn 3d": 11, "O 2p": 7, "Ba 5d": 1, "the rest": 2}, "shares_of_the_highest_filled_state_percent": {"O 2p": 99, "the rest": 1}, "shares_of_the_lowest_empty_state_percent": {"Ce 4f": 98, "Ba 5d": 1, "Mn 3d": 1}}, "ground_state": {"method": "r²SCAN+U", "program": "dft", "energy_above_hull_meV_per_atom": 0, "magnetic_order": "antiferromagnetic"}, "notes_on_the_results": {"notes": ["The highest energy at which Ba 5p holds most of the states is −10.43 eV, and the next band begins 4.90 eV above that."]}, "run_times": {"this_property": ["r²SCAN+U single point with density of states, 2 runs (40 atoms, 75 k-points, 600-point k-mesh for the density of states, spin-polarised): 7.0 to 7.3 min each on 16 vCPUs (AMD EPYC).", "Of these, the runs added for the analysis of the shells (methods run: r²SCAN+U) used 2.0 vCPU-hours.", "Of these, the runs added for the analysis of the band edges (methods run: r²SCAN+U) used 1.9 vCPU-hours.", "A calculation may also rest on runs that weren't added for it."]}}